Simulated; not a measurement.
{"formula": "BaAu2Si2", "space_group": "Fddd", "property": "plasma frequency and Fermi velocity", "method": {"name": "r²SCAN", "program": "The DFT code and BoltzTraP2 26.3.1", "known_error": "In our tests on 28 metals, its plasma frequencies missed the measured ones by 13% in the median and were mostly too high, most of all in the magnets Fe and FeSn, at 1.7 and 2.6 times the measured."}, "notes": ["BoltzTraP2 interpolated the bands from 428 irreducible k-points. The sums over the Fermi surface are at 300 K, without spin–orbit coupling. The plasma frequency is Drude's, unscreened. All electrons are taken to have one mean free path λ, which isn't calculated. Correlations that make electrons heavier are left out."], "values": {"plasma_frequency_eV": 3.13, "rms_fermi_velocity_1e5_m_per_s": 5.62, "resistivity_times_mean_free_path_1e-16_ohm_m2": 29.4, "lowest_plasma_frequency_eV": 2.66, "highest_plasma_frequency_eV": 3.37, "resistivity_times_mean_free_path_along_best_axis_1e-16_ohm_m2": 26.1, "resistivity_times_mean_free_path_along_worst_axis_1e-16_ohm_m2": 39.2}, "structure": {"origin_choice": 2, "cell": {"a": 6.716, "b": 11.548, "c": 11.858}, "sites": [["Ba", "8a", 0.125, 0.125, 0.125], ["Au", "16f", 0.125, 0.4282, 0.125], ["Si", "16g", 0.125, 0.125, 0.5191]], "relaxed_in": "r²SCAN", "starting_structure": "a calculated one from the Alexandria database"}, "ground_state": {"method": "r²SCAN", "program": "dft", "energy_above_hull_meV_per_atom": 36, "magnetic_order": "none"}, "notes_on_the_results": {"notes": ["The plasma frequency is 3.37 eV along c, 3.32 along b and 2.66 along a, with a root mean square of 3.13. On their own k-mesh, these sums have 0.27 states per eV and atom at the Fermi level.", "The resistivity times λ is 26.1 × 10⁻¹⁶ Ω m² along b, 26.3 along c and 39.2 along a, with a harmonic mean of 29.4."]}, "run_times": {"this_property": ["r²SCAN single point with band energies, 5 runs (10 atoms, 6×6×6 k-mesh): from 9 s (bands at 64 k-points) to 21 s (bands at 428 k-points) on 16 vCPUs (AMD EPYC), summing to 81 s.", "BoltzTraP2, band interpolation and Boltzmann transport, 3 runs (10 atoms, 4 bands): from 4 s (171 irreducible k-points) to 6 s (428 irreducible k-points) on 4 vCPUs (AMD EPYC), summing to 15 s.", "Together these used 23 vCPU-minutes."]}}